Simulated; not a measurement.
{"formula": "SrPd2In5", "space_group": "Immm", "property": "phonon-limited electrical resistivity", "method": {"name": "Harmonic phonons and their coupling to the electrons by linear response in r²SCAN, without spin–orbit coupling, and then the Boltzmann equation, whose result our own script scales to the converged plasma energy", "program": "dft", "known_error": "In our tests it gave 0.35 to 1.6 times the measured resistivities of 37 compounds, and typically 0.85 times."}, "notes": ["The mesh of phonons stands for a supercell 12 Å wide. The electrons' smearing of 0.4 eV, with which the phonons were calculated, can hide a weak charge-density wave. For the sums over the Fermi surface, the phonons and their coupling were interpolated onto a much denser mesh.", "The resistivity that is given without an axis is the inverse of the conductivity's mean over directions, the mean free path is a mean too, and the plasma energy a root mean square.", "In our tests on 20 superconductors, λ in r²SCAN was typically 1.5 times the value inferred from experiment."], "caution": "Some of these results are doubtful; see the notes after them.", "structure": {"cell": {"a": 4.378, "b": 7.995, "c": 10.796}, "sites": [["Sr", "2a", 0, 0, 0], ["Pd", "4j", 0.5, 0, 0.2569], ["In", "2d", 0.5, 0, 0.5], ["In", "8l", 0, 0.1944, 0.3478]], "relaxed_in": "r²SCAN", "starting_structure": "a calculated one from the Alexandria database"}, "values": {"resistivity_300K_microohm_cm": 15, "resistivity_by_axis_300K_microohm_cm": {"a": 12, "b": 20, "c": 16}, "resistivity_rise_300K_percent_per_K": 0.34, "resistivity_77K_microohm_cm": 3.2, "resistivity_of_8nm_wire_along_best_of_three_axes_300K_microohm_cm": 34, "current_weighted_mean_free_path_300K_nm": 14, "drude_lifetime_300K_fs": 14, "electronic_thermal_conductivity_by_wiedemann_franz_300K_W_per_m_K": 48, "plasma_energy_eV": 4.8, "plasma_energy_by_axis_eV": {"a": 5.3, "b": 4.2, "c": 4.8}, "root_mean_square_fermi_speed_1e6_m_per_s": 0.86, "states_of_both_spins_at_fermi_level_per_eV_per_atom": 0.28, "electron_phonon_coupling_lambda": 0.31, "transport_electron_phonon_coupling": 0.3, "phonon_energy_below_which_half_of_the_transport_coupling_lies_meV": 9.5, "phonon_energy_below_which_half_of_the_resistivity_at_77K_lies_meV": 8.7}, "ground_state": {"method": "r²SCAN", "program": "dft", "energy_above_hull_meV_per_atom": 23, "magnetic_order": "none"}, "notes_on_the_results": {"notes": ["In μΩ cm, the resistivity is 1207 times the transport coupling, λ_tr, over the square of the plasma energy in eV, times 0.98 for how fully 300 K excites the phonons, and times 1.00 for the rest: the current favours the states that scatter least, and the bands change within kT of the Fermi level. The rise with temperature and the value at 77 K are by Ziman's formula, which at 77 K lay 10 to 80% above the full Boltzmann equation in our tests.", "The wire is a square one along a, the best of three directions at right angles, whose walls scatter every electron diffusely. Wires in other directions may differ: in our two tests on cubic metals, they gave up to 7% more in NiAl, and about twice as much in ReO₃.", "The mean free path isn't scaled to the converged plasma energy, and its convergence with the mesh for the Fermi surface wasn't checked. With an eighth of the points on the mesh for the Fermi surface, the resistivity comes out within 1%, and the wire's differs by under 1%. The full mesh's density of states is within 3% of the converged one. The phonons' own mesh wasn't refined. At q = (0, 0.5, 0.5) and q = (0.5, 0.5, 0) in the reciprocal axes of the cell that is given, where a distortion would double the primitive cell, the phonons are merely interpolated, so an instability there could be missed."]}, "run_times": {"this_property": ["r²SCAN single point, 2 runs (8 atoms): 5 s (72 k-points) and 13 s (540 k-points) on 4 vCPUs (AMD EPYC).", "r²SCAN relaxation (8 atoms, 288 k-points, 2 steps): 7 s on 16 vCPUs (Intel Xeon).", "r²SCAN DFPT electron–phonon coupling with its ground state, Boltzmann resistivity and Eliashberg equations (8 atoms, 432 k-points, 16-point q-mesh, 8,192-point fine k- and q-mesh): 72 min on 60 vCPUs (Intel Xeon).", "Together these used 73 vCPU-hours."]}}